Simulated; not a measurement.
{"formula": "Cs3ZrOF5", "space_group": "I4mm", "property": "orbital make-up of the electronic states", "method": {"name": "r²SCAN, with Löwdin's projections of the states", "program": "our DFT code", "known_error": "In our tests on 61 crystals, our DFT code and VASP agreed within 0.05 eV on a centre and 1 point on a share nine times in ten, but another choice of orbitals often changes a share by 10 to 60% of itself, and typically moves a centre by 0.1 eV, or by 0.3 for an early metal's d and 0.7 for a metal's p."}, "notes": ["Our DFT code projects the states on free atoms' orbitals, made orthogonal by Löwdin's method, and our own script averages over energy, so counts and shares are approximate.", "A shell's centre is the mean energy of the middle 80% of its filled states, over all its element's atoms, and its marks are the means around their 10% and 90% points. Its count includes its share of the bonds, so a formally empty shell has one too.", "What a shell has below the lowest energy that is counted, as in the 2s bands of N, O and F, is left out, so its count can be short.", "Energies are from the valence-band top, and states are counted down to −12 eV, or −17 for Cs 5p. A shell may have gaps between its marks, so its centre is a mean and needn't be a level. Weight in a distant band can pull a mark far out, and the centre too.", "The shares of the highest filled and the lowest empty state are means over any states that are degenerate with them. Those within 0.3 eV can differ, since a flatter band nearby can outweigh that state.", "The empty d shell of Cs isn't projected on, so the other atoms' shares take in part of that weight.", "These states are calculated without spin–orbit coupling, which would split Cs 5p.", "The remaining notes are on the crystal's structure and ground state.", "The gap of a halide in r²SCAN is typically 25 to 35% too narrow, by our tests."], "caution": "Some of these results are doubtful; see the notes after them.", "values": {"filled_shells": {"Cs 5p": {"electrons_per_atom": 5.9, "centre_eV": -6.77, "lower_mark_eV": -7.2, "upper_mark_eV": -5.4}, "Zr 4d": {"electrons_per_atom": 1.7, "centre_eV": -2.87, "lower_mark_eV": -4.6, "upper_mark_eV": -0.2}, "O 2p": {"electrons_per_atom": 5.0, "centre_eV": -0.27, "lower_mark_eV": -0.9, "upper_mark_eV": -0.1}, "F 2p": {"electrons_per_atom": 5.7, "centre_eV": -3.11, "lower_mark_eV": -4.3, "upper_mark_eV": -2.1}}, "shares_within_0.3_eV_of_the_valence_band_top_percent": {"O 2p": 77, "F 2p": 9, "Zr 4d": 8, "the rest": 6}, "shares_within_0.3_eV_of_the_conduction_band_bottom_percent": {"Zr 4d": 1, "F 2p": 1, "the rest": 98}, "shares_of_the_highest_filled_state_percent": {"O 2p": 71, "F 2p": 15, "Zr 4d": 5, "the rest": 9}, "shares_of_the_lowest_empty_state_percent": {"Zr 4d": 1, "the rest": 99}}, "structure": {"cell": {"a": 6.87, "c": 9.818}, "sites": [["Cs", "2a", 0, 0, 0], ["Cs", "4b", 0, 0.5, 0.2372], ["Zr", "2a", 0, 0, 0.4869], ["O", "2a", 0, 0, 0.2966], ["F", "2a", 0, 0, 0.7115], ["F", "8c", 0.2108, 0.2108, 0.5149]], "relaxed_in": "r²SCAN", "starting_structure": "a calculated one from the Alexandria database"}, "ground_state": {"method": "r²SCAN", "program": "our DFT code", "energy_above_hull_meV_per_atom": 36, "magnetic_order": "none"}, "notes_on_the_results": {"notes": ["The highest energy at which Cs 5p holds most of the states is −5.96 eV, and the next band begins 1.45 eV above that.", "The rest of the states lies in shells that aren't named, such as most elements' outer s, or in no orbital, as between the atoms. At the conduction-band bottom it is so large that the named shells are a poor description. Most metals' empty p shells aren't projected on, so their neighbours' counts and shares take in part of that weight."]}, "run_times": {"this_property": ["Our DFT code, r²SCAN single point with density of states (10 atoms, 5×5×5 k-mesh, 11×11×11 k-mesh for the density of states): 29 s on 16 vCPUs (Intel Xeon)."]}}